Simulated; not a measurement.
{"material": "amorphous Zr₀.₉Sn₀.₁O₂ on 4H-SiC", "family": "amorphous insulators on GaN and silicon carbide", "design": {"channel": "4H-SiC", "host": "Zr", "guest": "Sn", "share": 0.1, "nitrogen": 0}, "what": "one cell of amorphous Zr₀.₉Sn₀.₁O₂", "formula": "Sn3Zr30O66", "method": "Quenched from the melt with the learned potential PET-MAD, which also gave the vibrations, and relaxed with its cell in r²SCAN (our DFT code). The gap with vibrations is from one snapshot, so its difference from the gap at rest is noisy. A gap is at Γ. It passes over one filled level for every 20 anions, and up to as many empty ones that are spread over fewer than ten atoms. The optical permittivity is from r²SCAN in VASP.", "check_against_measurements": {"summary": "Barriers for holes were compared with 18 photoemission values from three groups, mostly of simple oxides on GaN. A change of insulator within one group's values was 0.63 eV off, against 1.03 eV for predicting no change, but among the metal oxides alone it was hardly better than predicting no change. Barriers for electrons failed the same check (1.6 eV off, no better than no change), and oxynitrides, the interface's own dipole and the other properties are unchecked.", "properties": {"barrier for holes": {"bar": "missed, with an error in a change of 0.63 eV, where 0.5 was allowed and predicting no change gives 1.03", "least_change_taken_as_resolved": "0.65 eV"}}, "failed": {"barrier for electrons": "an error in a change of 1.63 eV, against a bar of 0.50 and 1.60 for predicting no change"}}, "known_limit": "Against 12 measured cases on GaN and SiC, ten of this method's conduction edges were within about 0.8 eV, as often high as low. MgO's was about 3 eV too low, and that of an oxide of Al and Ti 1.5 eV too high. So a change in the barrier for electrons between insulators was no better than predicting none.", "caveats": ["By our own rule, a cell is partly crystallised if its cations' strongest Bragg peak is over half a perfect crystal's. Glassy ones have 0.15 to 0.4 of it, and some lie between.", "The hybrid's gaps of these glasses can miss those of real films by about 2 eV either way. Silica's is 9.9 eV against a measured 8.9 (Afanas'ev and Stesmans, 2000), and MgO's barriers on GaN are 2.3 eV for holes and 0.1 for electrons, against a measured 1.2 and 2.8 (Supardan and colleagues, 2019)."], "quench_ps": 14.1, "partly_crystallised": true, "density_g_cm3": 5.674, "optical_permittivity_zz": 4.628, "gap_ev": {"r2scan": 4.084, "hse06": 5.151, "dielectric_dependent_pbe0": 5.586, "dielectric_dependent_pbe0_with_vibrations": 5.383}, "cations": {"Sn": {"anions_around": 6.333, "median_bond_angstrom": 2.074}, "Zr": {"anions_around": 7.1, "median_bond_angstrom": 2.151}}, "largest_force_left_ev_angstrom": 0.022, "structure_from_learned_potential": {"lattice_angstrom": [[10.652, 0.0, 0.0], [0.0, 10.652, 0.0], [0.0, 0.0, 10.652]], "sites_fractional": [["O", 0.1546, 0.9281, 0.3139], ["Zr", 0.3977, 0.5304, 0.0102], ["Zr", 0.0293, 0.1011, 0.6986], ["O", 0.5496, 0.4534, 0.3308], ["O", 0.4045, 0.8924, 0.8845], ["O", 0.2251, 0.9109, 0.0253], ["O", 0.2957, 0.7349, 0.374], ["Zr", 0.7236, 0.057, 0.3377], ["O", 0.1168, 0.6815, 0.1705], ["O", 0.2834, 0.9157, 0.6799], ["Zr", 0.7649, 0.0845, 0.0043], ["O", 0.2511, 0.1864, 0.0143], ["O", 0.7281, 0.1862, 0.1689], ["O", 0.891, 0.9411, 0.0278], ["O", 0.5405, 0.4545, 0.6704], ["Zr", 0.9037, 0.8445, 0.8414], ["O", 0.8673, 0.2027, 0.363], ["O", 0.395, 0.4227, 0.8438], ["Zr", 0.7121, 0.0662, 0.6946], ["O", 0.7568, 0.7106, 0.4968], ["O", 0.3695, 0.6632, 0.1502], ["Zr", 0.0491, 0.5902, 0.6561], ["O", 0.8769, 0.2622, 0.0033], ["O", 0.7315, 0.4356, 0.1779], ["Zr", 0.708, 0.5559, 0.0121], ["O", 0.5443, 0.6407, 0.9345], ["O", 0.0431, 0.1966, 0.1939], ["O", 0.2172, 0.4299, 0.9998], ["Zr", 0.5761, 0.8149, 0.8491], ["O", 0.0814, 0.4897, 0.4986], ["Zr", 0.8126, 0.8162, 0.1519], ["Zr", 0.9053, 0.3835, 0.8482], ["O", 0.0493, 0.4388, 0.1633], ["O", 0.0516, 0.7405, 0.9181], ["O", 0.9004, 0.4573, 0.3491], ["O", 0.6941, 0.9505, 0.1831], ["O", 0.6834, 0.6665, 0.178], ["Zr", 0.223, 0.8279, 0.8459], ["O", 0.5467, 0.6763, 0.4059], ["O", 0.2228, 0.4492, 0.3246], ["O", 0.0525, 0.5086, 0.8282], ["Zr", 0.3881, 0.0826, 0.6473], ["Zr", 0.5395, 0.3558, 0.5094], ["O", 0.5821, 0.2117, 0.6397], ["O", 0.3731, 0.2396, 0.5165], ["Zr", 0.3761, 0.5633, 0.7009], ["Zr", 0.2426, 0.2868, 0.8414], ["O", 0.3894, 0.4103, 0.1702], ["Zr", 0.5708, 0.3306, 0.815], ["Zr", 0.212, 0.8479, 0.5132], ["O", 0.063, 0.7199, 0.4626], ["Zr", 0.0832, 0.5742, 0.0054], ["O", 0.047, 0.9724, 0.5312], ["O", 0.8869, 0.7009, 0.2989], ["Zr", 0.888, 0.3164, 0.1857], ["O", 0.8589, 0.1848, 0.6276], ["O", 0.7629, 0.9664, 0.5221], ["O", 0.7265, 0.8525, 0.7376], ["O", 0.2874, 0.6429, 0.8893], ["O", 0.5639, 0.958, 0.3997], ["Zr", 0.0523, 0.5723, 0.3246], ["Zr", 0.388, 0.0418, 0.0105], ["O", 0.2214, 0.6875, 0.6542], ["Zr", 0.9067, 0.8279, 0.4707], ["O", 0.5412, 0.9666, 0.6677], ["Sn", 0.2232, 0.3582, 0.5021], ["O", 0.074, 0.2348, 0.4956], ["Zr", 0.6001, 0.8172, 0.5372], ["Zr", 0.2059, 0.3111, 0.164], ["O", 0.2507, 0.1792, 0.3029], ["Sn", 0.8903, 0.3327, 0.5071], ["Zr", 0.7171, 0.5772, 0.3503], ["Zr", 0.395, 0.5754, 0.3251], ["O", 0.8975, 0.5196, 0.0003], ["O", 0.4985, 0.72, 0.6792], ["O", 0.228, 0.4183, 0.6834], ["O", 0.8981, 0.9541, 0.3155], ["Zr", 0.0632, 0.0891, 0.3486], ["O", 0.7246, 0.4474, 0.8439], ["O", 0.5628, 0.4063, 0.0104], ["Zr", 0.4187, 0.0775, 0.3251], ["O", 0.0732, 0.9442, 0.7971], ["O", 0.8643, 0.0353, 0.81], ["O", 0.3939, 0.9468, 0.1884], ["O", 0.3766, 0.4939, 0.5074], ["Sn", 0.2521, 0.8177, 0.192], ["O", 0.4159, 0.1746, 0.8338], ["O", 0.7711, 0.7425, 0.9627], ["O", 0.5728, 0.2035, 0.3604], ["O", 0.7184, 0.4119, 0.4824], ["O", 0.9116, 0.4406, 0.6585], ["O", 0.0473, 0.2514, 0.82], ["O", 0.4732, 0.1613, 0.1379], ["Zr", 0.5693, 0.3191, 0.1873], ["O", 0.3327, 0.9969, 0.4749], ["O", 0.6914, 0.1896, 0.8543], ["O", 0.2167, 0.1529, 0.7007], ["O", 0.6118, 0.9801, 0.9488], ["O", 0.9452, 0.7486, 0.6719]]}, "structure_after_r2scan": {"lattice_angstrom": [[11.082, 0.029, -0.009], [0.029, 10.218, 0.009], [-0.009, 0.009, 10.722]], "sites_fractional": [["O", 0.147, 0.9315, 0.3148], ["Zr", 0.4158, 0.5541, 0.0079], ["Zr", 0.0521, 0.093, 0.692], ["O", 0.5566, 0.4704, 0.3328], ["O", 0.381, 0.9506, 0.834], ["O", 0.2429, 0.8984, 0.0166], ["O", 0.2397, 0.7068, 0.3622], ["Zr", 0.7212, 0.052, 0.3248], ["O", 0.0936, 0.697, 0.1565], ["O", 0.2158, 0.9697, 0.6709], ["Zr", 0.7287, 0.0489, 0.0077], ["O", 0.2632, 0.2071, 0.0112], ["O", 0.7185, 0.1801, 0.156], ["O", 0.8842, 0.9379, 0.0209], ["O", 0.5365, 0.4658, 0.663], ["Zr", 0.9224, 0.8388, 0.855], ["O", 0.8596, 0.1944, 0.3572], ["O", 0.4104, 0.4441, 0.8482], ["Zr", 0.7187, 0.0664, 0.6945], ["O", 0.7324, 0.7229, 0.4766], ["O", 0.3656, 0.676, 0.1524], ["Zr", 0.0638, 0.5779, 0.6661], ["O", 0.8696, 0.2019, 0.9779], ["O", 0.745, 0.4243, 0.1889], ["Zr", 0.7246, 0.5476, 0.0189], ["O", 0.5773, 0.6643, 0.95], ["O", 0.0501, 0.1899, 0.1882], ["O", 0.2179, 0.4638, 0.0007], ["Zr", 0.5405, 0.833, 0.8462], ["O", 0.1193, 0.4823, 0.5073], ["Zr", 0.843, 0.8047, 0.1647], ["Zr", 0.9004, 0.3481, 0.8258], ["O", 0.0447, 0.4357, 0.1665], ["O", 0.0832, 0.7206, 0.8819], ["O", 0.9198, 0.4576, 0.3731], ["O", 0.706, 0.9331, 0.1732], ["O", 0.7051, 0.6662, 0.1773], ["Zr", 0.2215, 0.84, 0.8299], ["O", 0.4754, 0.6935, 0.4285], ["O", 0.2208, 0.4608, 0.3053], ["O", 0.0235, 0.4923, 0.8383], ["Zr", 0.3786, 0.0713, 0.6622], ["Zr", 0.5488, 0.3531, 0.5059], ["O", 0.6237, 0.2342, 0.6413], ["O", 0.4134, 0.2011, 0.5134], ["Zr", 0.3825, 0.5778, 0.695], ["Zr", 0.2482, 0.3151, 0.8386], ["O", 0.3982, 0.4215, 0.1663], ["Zr", 0.5748, 0.3363, 0.8086], ["Zr", 0.1955, 0.849, 0.4995], ["O", 0.0368, 0.7149, 0.492], ["Zr", 0.0453, 0.5659, 0.011], ["O", 0.0386, 0.9692, 0.5215], ["O", 0.9013, 0.6762, 0.2957], ["Zr", 0.8904, 0.2921, 0.1422], ["O", 0.8716, 0.2031, 0.6683], ["O", 0.7462, 0.9802, 0.5149], ["O", 0.7191, 0.9012, 0.8391], ["O", 0.3547, 0.6894, 0.8681], ["O", 0.5628, 0.958, 0.37], ["Zr", 0.0664, 0.5811, 0.3387], ["Zr", 0.3791, 0.044, 0.0293], ["O", 0.2299, 0.7175, 0.65], ["Zr", 0.8874, 0.8341, 0.5383], ["O", 0.5512, 0.9757, 0.6648], ["Sn", 0.2278, 0.3225, 0.4902], ["O", 0.0556, 0.223, 0.4903], ["Zr", 0.5695, 0.8232, 0.5123], ["Zr", 0.2048, 0.3257, 0.1622], ["O", 0.2524, 0.2084, 0.3321], ["Sn", 0.8891, 0.3228, 0.5064], ["Zr", 0.7542, 0.5595, 0.3454], ["Zr", 0.3827, 0.5657, 0.3217], ["O", 0.8898, 0.4422, 0.0096], ["O", 0.5065, 0.7339, 0.6803], ["O", 0.2235, 0.474, 0.7221], ["O", 0.8921, 0.9439, 0.3149], ["Zr", 0.0308, 0.0806, 0.3452], ["O", 0.7317, 0.4378, 0.8373], ["O", 0.5743, 0.4158, 0.0146], ["Zr", 0.4216, 0.0851, 0.3435], ["O", 0.066, 0.9641, 0.8378], ["O", 0.8889, 0.9644, 0.6991], ["O", 0.36, 0.9594, 0.2059], ["O", 0.3689, 0.4551, 0.4998], ["Sn", 0.236, 0.816, 0.1888], ["O", 0.4099, 0.206, 0.8056], ["O", 0.8689, 0.6882, 0.9947], ["O", 0.586, 0.2092, 0.3583], ["O", 0.7257, 0.41, 0.4802], ["O", 0.9277, 0.4426, 0.6465], ["O", 0.0696, 0.24, 0.8201], ["O", 0.4618, 0.1671, 0.161], ["Zr", 0.5704, 0.3255, 0.1919], ["O", 0.3572, 0.951, 0.4871], ["O", 0.6681, 0.1636, 0.8596], ["O", 0.2273, 0.2152, 0.6545], ["O", 0.5473, 0.9743, 0.9917], ["O", 0.9173, 0.7201, 0.6938]]}, "run_times": ["r²SCAN and HSE06 on the channel's crystal in our DFT code (8 atoms): 8 s on 16 vCPUs (Intel Xeon).", "melt, quench and vibrations of the glass with PET-MAD, 6 runs (99 atoms): 1,696 to 2,419 s each on 4 vCPUs (AMD EPYC).", "r²SCAN relaxation of the glass in our DFT code, 6 runs (99 atoms): 115 to 508 s each on 16 vCPUs (AMD EPYC, Intel Xeon).", "levels of the glass in our DFT code, once with HSE06 and twice with dielectric-dependent PBE0, 6 runs (99 atoms): 220 to 436 s each on 16 vCPUs (AMD EPYC, Intel Xeon).", "melt and quench of the insulator on the channel with PET-MAD, 10 runs (273 atoms): 1,148 to 1,526 s each on 16 vCPUs (AMD EPYC).", "r²SCAN relaxation of the stack in our DFT code, 10 runs (369 atoms): 301 to 759 s each on 16 vCPUs (Intel Xeon)."]}